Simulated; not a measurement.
{"formula": "Sr2Pt4In3Sb", "space_group": "P-4m2", "property": "Bader charges", "method": {"name": "r²SCAN, with Bader's analysis of the density", "program": "our DFT code", "known_error": "In our tests on over 100 crystals, our DFT code's and VASP's mean charges of an element differed by 0.01 e in the median, and by about 0.3 e at most, in perchlorates, where our DFT code's match a calculation with all the electrons."}, "notes": ["Sites are numbered by element in the order of the structure's list, and are given only where an element's atoms differ by 0.05 e or more.", "A Bader charge is not an oxidation state: in a salt it's usually smaller, and in an alloy it also counts how the atoms share the space.", "Our own script averages the atoms' charges, and gives any maximum of the density on a bond between two like atoms of a non-metal or metalloid to those atoms.", "Electrons between the atoms, as in an electride, count as an atom's unless the density has a maximum there.", "The values leave out spin–orbit coupling."], "values": {"mean_charges_e": {"Sr": 1.47, "Pt": -1.22, "In": 0.57, "Sb": 0.24}, "charges_of_unlike_sites_e": {"Pt1": -1.1, "Pt2": -1.1, "Pt3": -1.34}, "mean_basin_volumes_Å3": {"Sr": 19.5, "Pt": 27.9, "In": 19.8, "Sb": 24.3}}, "structure": {"cell": {"a": 4.761, "c": 10.339}, "sites": [["Sr", "2g", 0, 0.5, 0.2371], ["Pt", "1a", 0, 0, 0], ["Pt", "1b", 0.5, 0.5, 0], ["Pt", "2g", 0, 0.5, 0.6214], ["In", "1c", 0.5, 0.5, 0.5], ["In", "2g", 0, 0.5, 0.8787], ["Sb", "1d", 0, 0, 0.5]], "relaxed_in": "r²SCAN", "starting_structure": "a calculated one from the Alexandria database"}, "ground_state": {"method": "r²SCAN", "program": "our DFT code", "energy_above_hull_meV_per_atom": 48, "magnetic_order": "none"}, "run_times": {"this_property": ["Our DFT code, r²SCAN single point with Bader charges (10 atoms, 384 k-points): 40 s on 4 vCPUs (AMD EPYC)."]}}